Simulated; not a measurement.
{"formula": "Cs4TlCl6", "space_group": "R-3", "property": "relaxed structure and formation energy", "method": {"name": "r²SCAN+rVV10", "program": "our DFT code"}, "notes": ["A learned potential took the relaxation's first steps, and DFT finished it. No distortion of lower symmetry was looked for, except any that an order of spins or orbitals brings, so the crystal may be unstable against one.", "The values with spin–orbit coupling rest on a further run, with no atom moved. All the others leave it out. In our tests on six compounds, our DFT code and VASP differed by 0.01 eV per atom on average in the coupling's effect on the formation energy.", "The hull is built from a list of measured and predicted phases of these elements, in the same method. Most of those were relaxed by a learned potential and then loosely by DFT, which in a few left the potential's cell as it was.", "Without spin–orbit coupling, which lowers free atoms of Tl, Pb, Bi and Po, the cohesive energy is too high.", "A label such as Cs1 counts that element's sites, in the structure's order.", "The formation energy is relative to bcc Cs, hcp Tl and Cl₂ molecules.", "The gap of a halide in r²SCAN+rVV10 is typically 25 to 35% too narrow, by our tests."], "structure": {"cell": {"a": 13.031, "c": 16.56}, "sites": [["Cs", "6c", 0, 0, 0.2428], ["Cs", "18f", 0.011, 0.3847, 0.7464], ["Tl", "3a", 0, 0, 0], ["Tl", "3b", 0, 0, 0.5], ["Cl", "18f", 0.025, 0.2064, 0.8901], ["Cl", "18f", 0.0309, 0.8532, 0.4084]], "relaxed_in": "r²SCAN+rVV10", "before_relaxation": {"source": "a guess, made by putting other elements into another crystal's structure, and relaxing or resizing it with learned potentials", "space_group": "R-3", "cell": {"a": 13.279, "c": 16.576}, "sites": [["Cs", "6c", 0, 0, 0.2415], ["Cs", "18f", 0.0125, 0.387, 0.7484], ["Tl", "3a", 0, 0, 0], ["Tl", "3b", 0, 0, 0.5], ["Cl", "18f", 0.0245, 0.2044, 0.8904], ["Cl", "18f", 0.0315, 0.8564, 0.4084]]}}, "values": {"formation_energy_eV_per_atom": -1.999, "energy_above_hull_meV_per_atom": 23, "cohesive_energy_eV_per_atom": 3.21, "band_gap_eV": 1.3, "gap_is_direct": false, "least_direct_gap_eV": 1.44, "density_g_per_cm3": 3.88, "volume_Å3_per_atom": 36.9, "magnetic_order": "none", "formation_energy_with_spin_orbit_eV_per_atom": -1.988, "band_gap_with_spin_orbit_eV": 1.31, "least_direct_gap_with_spin_orbit_eV": 1.45, "dimensions_of_bonding": 3, "is_polar": false, "nearest_neighbours_Å": {"Tl–Cl": 2.63, "Cs–Cl": 3.36}, "neighbours": {"Cs1": "6 Cl (3 at 3.36 and 3 at 3.48 Å) [distorted CsCl₆ trigonal prism]", "Cs2": "8 Cl at 3.39 to 3.85 Å", "Tl1": "6 Cl at 3.13 Å [TlCl₆ octahedron]", "Tl2": "6 Cl at 2.63 Å [TlCl₆ octahedron]", "Cl1": "1 Tl at 3.13 Å and 5 Cs at 3.36 to 3.52 Å", "Cl2": "1 Tl at 2.63 Å and 5 Cs at 3.48 to 3.85 Å"}, "lowest_mixture_of_other_formulas": [{"formula": "CsCl", "space_group": "Pm-3m", "share_of_atoms": 0.455, "formation_energy_eV_per_atom": -2.341, "structure_is_from": "the Materials Project"}, {"formula": "Cs3TlCl6", "space_group": "Pbcm", "share_of_atoms": 0.455, "formation_energy_eV_per_atom": -1.866, "structure_is_by_analogy": true}, {"formula": "TlCl", "space_group": "Pm-3m", "share_of_atoms": 0.091, "formation_energy_eV_per_atom": -1.214, "structure_is_from": "the Materials Project"}], "energy_above_that_mixture_meV_per_atom": 23}, "notes_on_the_results": {"notes": ["Learned potentials relaxed some other structures of this formula and put them higher, and DFT didn't calculate them, so one may still be lower. The nearest is in space group P4/mnc, and is estimated to lie about 50 meV per atom higher.", "The relaxed crystal is itself among the listed phases, one built by analogy with a form of Cs₄PbCl₆.", "No moments survive from a start with parallel spins.", "The band gap is indirect, from the zone-boundary point k = (0, 0, 1.5) to Γ. The least direct gap lies at Γ. Here k is in the reciprocal axes of the conventional cell."], "on_the_method": {"known_error": "On compounds with a large volume per atom in our tests, it missed measured formation enthalpies by 0.06 eV per atom and volumes by 1.7% on average. Its competing phases and elements may have used any of our builds. Put on one zero, their energies agreed within 0.13 meV per atom in nine of ten, but about one magnetic run in fifty ended in another state."}}, "run_times": {"relaxation_and_ground_state": ["The learned potential PET-MAD, first guess at the structure, which DFT may not use (22 atoms): 12 s on 4 vCPUs (AMD EPYC).", "Our DFT code, r²SCAN+rVV10 single point, 2 runs (22 atoms, 3×3×3 k-mesh): 6 s (spin-polarised) and 8 s on 16 vCPUs.", "Our DFT code, r²SCAN+rVV10 relaxation, 2 runs (22 atoms): 11 s (3×3×3 k-mesh, 7 steps) and 16 s (54 k-points, 2 steps) on 16 vCPUs.", "Our DFT code, r²SCAN+rVV10 single point with band energies, 2 runs (22 atoms, 3×3×3 k-mesh): 17 s (bands at 25 k-points) and 23 s (bands at 39 k-points) on 16 vCPUs (Intel Xeon).", "Our DFT code, r²SCAN+rVV10+SOC single point with band energies (22 atoms, 3×3×3 k-mesh, bands at 10 k-points): 28 s on 16 vCPUs (Intel Xeon).", "Together these used 30 vCPU-minutes."]}}